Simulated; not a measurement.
{"formula": "As2Se2S", "space_group": "C2/m", "property": "vacancy", "of": {"defect": "As vacancy", "site": ["As", "4i", 0.1076, 0, 0.4223], "ends_as": "Se on As's site beside a vacancy of Se", "charge": 0}, "method": {"name": "r²SCAN+rVV10 supercell, relaxed in a fixed cell", "program": "dft", "known_error": "In 25 pure metals the vacancy's energy was 0.3 eV from the measured one on average and up to 1.1 eV off, and five vacancies other than O's in compounds with a gap were 0.2 to 1.1 eV too low; no alloy or metallic compound was checked, and of magnetic compounds only two oxides, whose O vacancies were 0.3 and 0.9 eV too high."}, "notes": ["It is in a supercell of 60 atoms that repeats every 11.0 Å.", "In the compound the chemical potential of As is at most its element's, and wherever it is lower, the vacancy costs less by as much.", "Only the neutral defect was calculated, though in a crystal with a gap a charged one may cost less.", "An element's sites are numbered in the order in which the structure lists them."], "caution": "The crystal's structure or ground state is in some doubt; see the notes after the results.", "structure": {"cell": {"a": 13.73, "b": 3.672, "c": 9.455, "beta": 95.85}, "sites": [["As", "4i", 0.1076, 0, 0.4223], ["As", "4i", 0.2938, 0, 0.8689], ["Se", "4i", 0.2672, 0, 0.3302], ["Se", "4i", 0.4758, 0, 0.7204], ["S", "4i", 0.1431, 0, 0.9568]], "relaxed_in": "r²SCAN+rVV10", "starting_structure": "a calculated one, made by putting other elements into a structure from the Materials Project or the Crystallography Open Database and relaxing it with the learned potential PET-OMat"}, "values": {"formation_energy_with_its_atom_put_in_its_element_eV": 1.43, "the_same_with_no_atom_moved_eV": 2.65, "element_as": "grey As (space group R-3m)", "change_of_net_moment_muB": 1.0}, "ground_state": {"method": "r²SCAN+rVV10", "program": "dft", "energy_above_hull_meV_per_atom": 36, "magnetic_order": "none"}, "notes_on_the_results": {"notes": ["Of the sites that DFT relaxed, the cheapest is As1.", "Relaxing moves the nearest atoms: 3 Se by between 2.08 Å inwards and 0.18 Å outwards. One Se atom moves into the empty site and leaves its own, so the defect is an antisite beside a vacancy of Se. The distances that shorten by 0.4 Å or more, to under 3.6 Å, are 1 Se–Se from 3.67 to 2.37 Å, 1 Se–Se from 3.80 to 2.38 Å and 1 As–Se from 3.95 to 3.39 Å.", "The crystal's gap in r²SCAN+rVV10 is 0.78 eV, and the vacancy leaves no level deep in it, and no free electrons or holes.", "A learned potential (PET-OMat) gave DFT its first guesses. It also pushed the atoms around this vacancy to look for other minima, and the lowest that it reached in that way led DFT to a higher form. 12 further starting structures for DFT had a new bond between two of the vacancy's anions, or one anion moved into the empty site. One of the second kind gave the lowest form. Also relaxed: As1 from a pushed guess, 0.08 eV higher (its largest move is Se's 0.84 Å and its shortest new contact is Se–Se at 2.36 Å); As2 from a pushed guess, 0.27 eV higher (its largest move is S's 1.01 Å and its shortest new contact is S–S at 2.06 Å); As2 from a starting structure with bonded anions, 0.38 eV higher (its largest move is Se's 0.64 Å and its shortest new contact is Se–Se at 2.40 Å); As2 from a starting structure with bonded anions, 0.41 eV higher; As2 from its first guess, 0.45 eV higher; As2 from a starting structure with an anion in the empty site, 0.46 eV higher; As2 from a starting structure with an anion in the empty site, 0.48 eV higher; As1 from its first guess, 0.55 eV higher; As2 from a starting structure with an anion in the empty site, 0.61 eV higher; As2 from a starting structure with an anion in the empty site, 0.87 eV higher.", "The remaining notes are on the crystal's structure and ground state.", "Another structure of this formula, one from our own calculations in space group P1, whose strongest bonds, judged by their lengths, form layers, lies 34 meV per atom below the crystal.", "At its size, the gap in r²SCAN+rVV10 is typically 20 to 40% too narrow, by our tests, and can be under half the real one."]}, "run_times": {"this_property": ["The learned potential PET-OMat, relaxations of a supercell with a vacancy (59 atoms, 2 defect positions): 49 s on 16 vCPUs (Intel Xeon).", "r²SCAN+rVV10 relaxation in a fixed cell, 9 runs (8 k-points): from 58 s (60 atoms, 6 steps) to 3.0 min (59 atoms, spin-polarised, 9 steps) on 16 vCPUs, summing to 17 min.", "r²SCAN+rVV10 relaxation in a fixed cell, 5 runs (59 atoms, 8 k-points): from 7 s (10 steps) to 11 s (20 steps) on one H100 GPU, summing to 43 s.", "r²SCAN+rVV10 single point, 16 runs: from 35 s (59 atoms, 8 k-points, spin-polarised) to 2.7 min (59 atoms, 30 k-points, spin-polarised) on 16 vCPUs, summing to 23 min.", "r²SCAN+rVV10 single point, 7 runs (59 atoms, 8 k-points, spin-polarised): 3.4 to 15 min each on 4 vCPUs (Intel Xeon), summing to 50 min.", "r²SCAN+rVV10 single point (59 atoms, 8 k-points, spin-polarised): 5 s on one H100 GPU.", "r²SCAN+rVV10 single point, 17 runs: from 16 s (10 atoms, 48 k-points) to 9.8 min (59 atoms, 8 k-points, spin-polarised) on 4 vCPUs, summing to 62 min.", "r²SCAN+rVV10 single point, 3 runs (59 atoms, 8 k-points, spin-polarised): 60 s to 2.7 min each on 16 vCPUs, summing to 4.8 min.", "r²SCAN+rVV10 relaxation in a fixed cell, 5 runs (59 atoms, 8 k-points): from 1.9 min to 2.6 min (both of those: 10 steps) on 16 vCPUs, summing to 11 min.", "r²SCAN+rVV10 relaxation in a fixed cell, 3 runs (59 atoms, 8 k-points): from 5.7 min (8 steps) to 14 min (12 steps) on 4 vCPUs (Intel Xeon), summing to 27 min.", "Together these used 24 vCPU-hours and 48 s of an H100.", "Its runs, timed or not, include those on the perfect crystal, but not any shared ones behind its element's energy."]}}